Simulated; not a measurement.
{"formula": "C12H14BrCuN2", "space_group": "P-1", "property": "band gap under pressure", "method": {"name": "r²SCAN+rVV10, from cells of slightly less and more volume with the shape and atoms relaxed, at 0 K", "program": "dft", "known_error": "In our tests of r²SCAN on nine mostly stiff crystals without moments, the gap's dE/d ln V was on average 1.0 eV from the measured one and its dE/dP 7 meV per GPa, though a soft crystal's error per GPa can be many times that."}, "notes": ["Its molecules, chains or layers are only weakly bound to one another, so the modulus, and any slope per GPa, is rough.", "The remaining notes are on the crystal's structure and ground state.", "r²SCAN binds monovalent Cu in halides too weakly against divalent Cu and the metal, by 0.3 to 0.5 eV for each Cu atom in our tests against measurement. So it makes the real CuCl, CuBr and CuI unstable, and halides with less Cu too stable.", "r²SCAN+rVV10 puts Cu's and Ag's filled d levels too high, so such a compound's gap is typically 0.6 to 1.1 eV too narrow, and can close."], "caution": "Some of these results are doubtful; see the notes after them.", "structure": {"cell": {"a": 7.612, "b": 8.824, "c": 9.738, "alpha": 95.81, "beta": 104.34, "gamma": 109.67}, "sites": [["N", "2i", 0.0542, 0.3434, 0.1877], ["N", "2i", 0.314, 0.5804, 0.9599], ["H", "2i", -0.0015, 0.1635, 0.0119], ["H", "2i", 0.0912, 0.5032, 0.3707], ["H", "2i", 0.0663, 0.7174, 0.5063], ["H", "2i", 0.1534, 0.0688, 0.8789], ["H", "2i", 0.1573, 0.1418, 0.6183], ["H", "2i", 0.2114, 0.3425, 0.8448], ["H", "2i", 0.211, 0.0035, 0.5044], ["H", "2i", 0.3787, 0.1092, 0.6756], ["H", "2i", 0.3621, 0.4158, 0.6514], ["H", "2i", 0.4036, 0.3649, 0.4334], ["H", "2i", 0.3131, 0.1559, 0.3423], ["H", "2i", 0.4114, 0.0799, 0.1305], ["H", "2i", 0.4479, 0.7524, 0.538], ["H", "2i", 0.4326, 0.8246, 0.0592], ["Cu", "2i", 0.1721, 0.5178, 0.0965], ["C", "2i", -0.0139, 0.1848, 0.12], ["C", "2i", 0.0346, 0.3741, 0.32], ["C", "2i", 0.0528, 0.7486, 0.613], ["C", "2i", 0.1015, 0.9438, 0.8192], ["C", "2i", 0.1245, 0.9128, 0.6827], ["C", "2i", 0.2226, 0.0489, 0.6159], ["C", "2i", 0.2981, 0.469, 0.8478], ["C", "2i", 0.3805, 0.5116, 0.7389], ["C", "2i", 0.4212, 0.7388, 0.9663], ["C", "2i", 0.4408, 0.2704, 0.3802], ["C", "2i", 0.4833, 0.6762, 0.7411], ["C", "2i", 0.4934, 0.2095, 0.1391], ["Br", "2i", 0.2099, 0.7805, 0.252]], "relaxed_in": "r²SCAN+rVV10", "starting_structure": "a measured one from the Crystallography Open Database"}, "values": {"gap_slope_with_pressure_meV_per_GPa": -26.8, "gap_slope_with_log_volume_eV": 0.31, "least_direct_gap_slope_with_log_volume_eV": 0.3, "hydrostatic_bulk_modulus_GPa": 11.4}, "ground_state": {"method": "r²SCAN+rVV10", "program": "dft", "energy_above_hull_meV_per_atom": 162, "band_gap_eV": 1.74, "magnetic_order": "none"}, "notes_on_the_results": {"notes": ["With 2% less and more volume (steps of 0.02 in ln V), and the shape and atoms relaxed, the pressure changes by +0.25 and −0.21 GPa, which is a bulk modulus of 11.4 GPa. Each 1% of volume changes a by 0.49%, b by 0.41% and c by 0.09%, and the angles too.", "The r²SCAN+rVV10 gap changes by −6 meV when squeezed and by +6 meV when stretched, so dE/d ln V is 0.31 eV and dE/dP is −26.8 meV per GPa.", "The gap stays direct, so the least direct gap has nearly the same slope.", "A slope of under 1 eV in the volume is within the method's error, so even its sign is unsure.", "The remaining notes are on the crystal's structure and ground state.", "Its volume ends 8% smaller than in the measured structure from which it began. The calculation leaves out thermal and zero-point expansion."]}, "run_times": {"this_property": ["r²SCAN+rVV10 relaxation in a fixed cell, 11 runs (60 atoms, 72 k-points): from 30 s (1 step) to 3.0 min (10 steps) on 16 vCPUs (Intel Xeon), summing to 19 min.", "r²SCAN+rVV10 single point with band energies, 3 runs (60 atoms, 18 k-points, bands at 66 k-points): 26 to 44 s each on 16 vCPUs (Intel Xeon), summing to 1.8 min.", "Together these used 5.6 vCPU-hours."]}}